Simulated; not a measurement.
{"formula": "ZrVO4", "space_group": "Cmmm", "property": "orbital make-up of the electronic states", "method": {"name": "r²SCAN+U (U = 1 eV on V), with Löwdin's projections of the states", "program": "our DFT code", "known_error": "In our tests on eleven compounds of Cr to Ni, VASP's U, which acts on other orbitals than our DFT code's, gave the d states 1 to 9 points more of the valence edge, in one made the lowest empty state another band's, and moved the d states' centre up by up to 0.4 eV and the anion's p down by up to 0.6 in the five where those were compared, while another choice of orbitals often changes a share by 10 to 60% of itself."}, "notes": ["Our DFT code projects the states on free atoms' orbitals, made orthogonal by Löwdin's method, and our own script averages over energy, so counts and shares are approximate.", "A shell's centre is the mean energy of the middle 80% of its filled states, over all its element's atoms, and its marks are the means around their 10% and 90% points. Its count includes its share of the bonds, so a formally empty shell has one too.", "What a shell has below the lowest energy that is counted, as in the 2s bands of N, O and F, is left out, so its count can be short.", "Energies are from the valence-band top, and states are counted down to −12 eV. A shell may have gaps between its marks, so its centre is a mean and needn't be a level. Weight in a distant band can pull a mark far out, and the centre too.", "The U lowers the filled states of the shell that it acts on and raises the empty ones, so these figures depend on its size.", "The shares of the highest filled and the lowest empty state are means over any states that are degenerate with them. Those within 0.3 eV can differ, since a flatter band nearby can outweigh that state.", "The rest of the states lies in shells that aren't named, such as most elements' outer s, or in no orbital, as between the atoms. Most metals' empty p shells aren't projected on, so their neighbours' counts and shares take in part of that weight.", "The remaining notes are on the crystal's structure and ground state.", "r²SCAN+U can choose the wrong magnetic order, or give one to a crystal that really has none.", "A U can give moments to a compound with one d electron that really has none, as it does the metal SrVO₃, and VO₂, whose ions really pair."], "caution": "The crystal's structure or ground state is in some doubt; see the notes after the results.", "values": {"filled_shells": {"Zr 4d": {"electrons_per_atom": 1.7, "centre_eV": -4.37, "lower_mark_eV": -5.7, "upper_mark_eV": -2.1}, "V 3d": {"electrons_per_atom": 2.9, "centre_eV": -3.19, "lower_mark_eV": -5.5, "upper_mark_eV": -0.2}, "O 2p": {"electrons_per_atom": 4.9, "centre_eV": -3.32, "lower_mark_eV": -5.3, "upper_mark_eV": -1.4}}, "shares_within_0.3_eV_of_the_valence_band_top_percent": {"V 3d": 68, "O 2p": 28, "Zr 4d": 1, "the rest": 3}, "shares_within_0.3_eV_of_the_conduction_band_bottom_percent": {"V 3d": 83, "O 2p": 9, "Zr 4d": 7, "the rest": 1}, "shares_of_the_highest_filled_state_percent": {"V 3d": 63, "O 2p": 34, "Zr 4d": 1, "the rest": 3}, "shares_of_the_lowest_empty_state_percent": {"V 3d": 92, "Zr 4d": 6, "O 2p": 2}}, "structure": {"cell": {"a": 6.51, "b": 6.636, "c": 3.149}, "sites": [["Zr", "2a", 0, 0, 0], ["V", "2c", 0.5, 0, 0.5], ["O", "4h", 0.2104, 0, 0.5], ["O", "4i", 0, 0.3149, 0]], "relaxed_in": "r²SCAN+U (U = 1 eV on V)", "starting_structure": "a calculated one from the Alexandria database"}, "ground_state": {"method": "r²SCAN+U", "program": "our DFT code", "energy_above_hull_meV_per_atom": 100, "magnetic_order": "antiferromagnetic", "kind_of_order_is_decided_in_this_method": false}, "notes_on_the_results": {"notes": ["The remaining notes are on the crystal's structure and ground state.", "Another structure of this formula, one from Alexandria in space group P2/c, lies 94 meV per atom below the crystal.", "The magnetic order is undecided, since the lowest states are too close to rank with confidence.", "The gap depends on the order: in r²SCAN+U and on the same k-points, another state, with a net moment of 1.0 μB per formula unit, has a gap that is 0.12 eV narrower.", "The electrons with a U may settle in several states, and this is the lowest that a search found in this cell."]}, "run_times": {"this_property": ["Our DFT code, r²SCAN+U single point with density of states (24 atoms, 135 k-points, 810-point k-mesh for the density of states, spin-polarised): 51 s on 16 vCPUs (AMD EPYC)."]}}